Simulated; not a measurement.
{"formula": "Na2CaCeTe4", "space_group": "P2/m", "property": "effective masses", "method": {"name": "r²SCAN+rVV10 without spin–orbit coupling or phonons, as the bare bands' conductivity masses, averaged over each edge's carriers at 300 K", "program": "The DFT code and BoltzTraP2 26.3.1"}, "notes": ["A carrier's mass is the harmonic mean over directions.", "The distance to the next band is the least at one k-point, among the states within 0.1 eV of the edge.", "Spin–orbit coupling on its heavy atoms can change the masses markedly.", "Values are capped at 50 mₑ. A heavier mass is only rough, and the interpolation's noise can make it far too light.", "Coordinates of k are in the reciprocal axes of the conventional cell.", "The remaining notes are on the crystal's structure and ground state.", "r²SCAN leaves the 4f electron of trivalent Ce at the Fermi level, which can make an insulator a metal. A partly filled 4f shell has several states in r²SCAN, and a calculation can end in one that is up to 0.1 eV per atom above the lowest.", "Without spin–orbit coupling, a narrow gap in r²SCAN+rVV10 of a compound of Sb, Te, Hg or Tl can be too wide as well as too narrow.", "With spin–orbit coupling a gap in r²SCAN+rVV10 is usually too narrow, so it needn't be nearer the real one than the gap without."], "caution": "Some of these results are doubtful; see the notes after them.", "values": {"electron_mass_mₑ": 40, "electron_masses_by_direction_mₑ": {"along b": 14, "at 2° from the normal to the bc plane": "over 50", "at 2° from c": "over 50"}, "electron_density_of_states_mass_mₑ": 39, "effective_density_of_conduction_states_at_300_K_per_cm3": 6e+21, "conduction_bottom_at": "zone-boundary point k = (0, 0.5, 0)", "distance_to_the_next_conduction_band_eV": 0.0, "hole_mass_mₑ": 1.6, "hole_masses_by_direction_mₑ": {"at 12° from [101]": 1.1, "at 12° from [10−1]": 2.1, "along b": 2.1}, "hole_density_of_states_mass_mₑ": 3.7, "effective_density_of_valence_states_at_300_K_per_cm3": 1.8e+20, "valence_top_at": "near k = (0.25, 0, −0.13)", "distance_to_the_next_valence_band_eV": 0.0}, "structure": {"cell": {"a": 7.72, "b": 4.513, "c": 7.79, "beta": 109.2}, "sites": [["Na", "1a", 0, 0, 0], ["Na", "1e", 0.5, 0.5, 0], ["Ca", "1f", 0, 0.5, 0.5], ["Ce", "1g", 0.5, 0, 0.5], ["Te", "2m", 0.2547, 0, 0.7376], ["Te", "2n", 0.2608, 0.5, 0.2621]], "relaxed_in": "r²SCAN+rVV10", "starting_structure": "a calculated one from the Alexandria database"}, "ground_state": {"method": "r²SCAN+rVV10", "program": "dft", "energy_above_hull_meV_per_atom": 33, "magnetic_order": "none"}, "notes_on_the_results": {"notes": ["The conduction band comes within 0.02 eV of its bottom at a point near k = (0.25, 0, −0.13) too.", "Electrons, whose edge lies at the zone-boundary point k = (0, 0.5, 0): 13.8 mₑ along b, 780 at 2° from the normal to the bc plane and 930 at 2° from c, with a harmonic mean of 40.1. Their band comes within 0.02 eV of that edge at a point near k = (0.25, 0, −0.13), where the gap counts as direct. Their density-of-states mass, with all bands and valleys, is 38.6 mₑ. At the edge's own wavevector, the next band lies 0.03 eV higher. Among the states within 0.1 eV of the edge, that vertical distance falls to zero.", "HSE06 puts the conduction bottom at zone-boundary point k = (0.5, 0.5, 0), so the electrons' masses may differ from these.", "HSE06 puts the valence top at Γ, so the holes' masses may differ from these.", "With spin–orbit coupling the valence top is at Γ, so the holes' masses may differ from these.", "The conduction band may be cerium's 4f, which r²SCAN misplaces.", "The remaining notes are on the crystal's structure and ground state.", "Its Ce comes out tetravalent, with no moment, which is doubtful in a compound without N, O, F or Cl: in our tests Ce was trivalent in all 30 such compounds that had a gap and a measured structure, though most of their formulas ask for that. So the real crystal, if it exists, may have moments on Ce, and then a narrower gap or none, whatever the method's usual error."], "on_the_method": {"known_error": "We have no test on bands as narrow as its electrons', whose masses depend strongly on the functional, and whose real carriers often hop as small polarons."}}, "run_times": {"this_property": ["r²SCAN+rVV10 single point with band energies, 6 runs (8 atoms, 96 k-points): from 8 s (bands at 63 k-points) to 26 s (bands at 320 k-points) on 16 vCPUs (Intel Xeon), summing to 1.7 min.", "r²SCAN+rVV10 single point with band energies (8 atoms, 96 k-points, bands at 2 k-points): 17 s on 4 vCPUs (Intel Xeon).", "BoltzTraP2, band interpolation and Boltzmann transport (8 atoms, 11 bands, 638 irreducible k-points): 27 s on 4 vCPUs (AMD EPYC).", "Together these used 30 vCPU-minutes."]}}